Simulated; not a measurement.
{"formula": "Sr2SnO4", "space_group": "P4_2/ncm", "property": "core-level binding energy in X-ray photoemission", "of": {"line": "Sr 3d5/2"}, "method": {"name": "HSE06 without the valence electrons' spin–orbit coupling, with a core electron taken out of one atom in a supercell of 112 atoms, and the valence electrons relaxed (ΔSCF)", "program": "dft", "known_error": "In our tests without moments, this calculation in HSE06 put 15 measured lines of elements past Ti too low by 0.4 to 2.8 eV, so only differences between one element's crystals should be set against measurements."}, "notes": ["The hole leaves the supercell charged. The DFT code adds 0.47 eV for its periodic images, with the electrons' permittivity of 3.6 that it gives in r²SCAN.", "Counted from the valence band's top, an energy tells as much of that top as of the atom's charge, and a spectrum that is counted from the Fermi level would lie higher.", "The energies are the calculation's own, with no measured line to set their scale. In the supercell, the DFT code's search for a lower state of the electrons was off. Satellites, vibrations and surfaces are left out.", "The remaining notes are on the crystal's structure and ground state.", "The gap in r²SCAN is typically 20 to 30% too narrow, by our tests."], "structure": {"origin_choice": 2, "cell": {"a": 5.772, "c": 12.503}, "sites": [["Sr", "8i", 0.0116, 0.0116, 0.1468], ["Sn", "4c", 0, 0, 0.5], ["O", "4a", 0.75, 0.25, 0], ["O", "4e", 0.25, 0.25, 0.4753], ["O", "8i", 0.0364, 0.0364, 0.6628]], "relaxed_in": "r²SCAN", "starting_structure": "a calculated one from the Materials Project"}, "values": {"binding_energy_from_the_valence_band_top_eV": 129.52, "counted_from": "the valence band's top"}, "ground_state": {"method": "r²SCAN", "program": "dft", "energy_above_hull_meV_per_atom": 0, "magnetic_order": "none"}, "notes_on_the_results": {"notes": ["The same calculation in plain r²SCAN gives 131.59 eV. Part of that difference is the core's own, and alike in all of the element's crystals."]}, "run_times": {"this_property": ["HSE06 single point (28 atoms, 8 k-points): 11 s on 16 vCPUs (AMD EPYC).", "r²SCAN DFPT permittivity and Born charges with their ground state (28 atoms, 32 k-points, further k-points of its own for the field's response): 17 s on 16 vCPUs (AMD EPYC).", "pydefect, image-charge correction: 1 s on 4 vCPUs (Intel Xeon).", "HSE06 ΔSCF core-level binding energy from a ground state and a spin-polarised core-hole run (112 atoms, 2 k-points): 29 min on 32 vCPUs (AMD EPYC).", "r²SCAN single point (28 atoms, 8 k-points): 4 s on 4 vCPUs (AMD EPYC).", "r²SCAN ΔSCF core-level binding energy from a ground state and a spin-polarised core-hole run (112 atoms, 2 k-points): 56 s on 16 vCPUs (AMD EPYC).", "Together these used 16 vCPU-hours."]}}